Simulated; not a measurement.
{"formula": "Zr11Ni4Zn9", "space_group": "Cmmm", "property": "magnetic ground state among collinear orders", "method": {"name": "r²SCAN", "program": "dft", "known_error": "On metals with no moment on V to Ni or in an f shell in our tests, it told rightly whether a magnet has a net moment or is an antiferromagnet in 4 of 7, gave moments to 7 of 18 that have no magnetic order, and made weak magnets' moments several times too large. Its competing phases and elements may have used any of our builds. Put on one zero, their energies agreed within 0.13 meV per atom in nine of ten, but about one magnetic run in fifty ended in another state."}, "notes": ["The moments are spins alone, and a site's is that within a sphere whose radius is about 0.4 of its atom's shortest bond.", "A label such as Zr1 counts that element's sites, in the structure's order.", "r²SCAN can give a metal moments that are too large, or that the real one lacks, and can choose the wrong order."], "caution": "Some of these results are doubtful; see the notes after them.", "structure": {"cell": {"a": 12.948, "b": 19.645, "c": 3.296}, "sites": [["Zr", "2a", 0, 0, 0], ["Zr", "4g", 0.3022, 0, 0], ["Zr", "4i", 0, 0.1652, 0], ["Zr", "4i", 0, 0.3695, 0], ["Zr", "8p", 0.2386, 0.1707, 0], ["Ni", "8q", 0.1526, 0.3998, 0.5], ["Zn", "2c", 0.5, 0, 0.5], ["Zn", "8q", 0.1041, 0.2652, 0.5], ["Zn", "8q", 0.1436, 0.07, 0.5]], "relaxed_in": "r²SCAN", "starting_structure": "a calculated one from the Alexandria database"}, "values": {"magnetic_order": "ferromagnetic", "kind_of_order_is_decided_in_this_method": false, "net_moment_μB_per_formula_unit": 1.89, "magnetisation_T": 0.053, "site_moments_μB": {"Zr1": 0.09, "Zr3": 0.3, "Zr5": 0.1}, "spin_polarisation_at_fermi_level_percent": -5, "list_of_orders": [{"order": "spins opposed in none of the Zr3–Zr3 pairs at 3.30 Å, none at 6.49 Å and 1/4 at 7.28 Å", "energy_meV_per_magnetic_atom": -1.6}, {"order": "parallel spins", "energy_meV_per_magnetic_atom": 0}, {"order": "spins opposed in none of the Zr3–Zr3 pairs at 3.30 Å, none at 6.49 Å and half at 7.28 Å", "energy_meV_per_magnetic_atom": 0.5}, {"order": "spins opposed in none of the Zr3–Zr3 pairs at 3.30 Å, all at 6.49 Å and half at 7.28 Å", "energy_meV_per_magnetic_atom": 1.5}, {"order": "spins opposed in all of the Zr3–Zr3 pairs at 3.30 Å, none at 6.49 Å and all at 7.28 Å", "energy_meV_per_magnetic_atom": 3.9}]}, "ground_state": {"method": "r²SCAN", "program": "dft", "energy_above_hull_meV_per_atom": 5}, "notes_on_the_results": {"notes": ["By their coarse meshes of k-points, the list's energies can be several meV off.", "The polarisation is averaged over about 0.1 eV, and is negative since it favours the minority spin.", "The magnetic order is undecided, since the lowest states are too close to rank with confidence. One of them has opposed spins and no net moment, and the values are for another.", "No state is clearly lower than this one, of those found from 15 collinear starts. The list's distances and energies, per magnetic atom, are from rougher runs with fewer k-points, on the structure relaxed from parallel spins. With the full k-points, and relaxed only where that promised a gain, the best other state lies 0.3 meV per magnetic atom lower. That is so slight that parallel spins are shown by convention. The list leaves out further states, from +3.7 up. The atoms that count as magnetic here are 2/11 of the Zr."]}}